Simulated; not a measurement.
{"material": "amorphous Si₇₄C₂₆ at 2.487 g/cm³", "nominal_atomic_percent": {"C": 26.0, "Si": 74.0}, "how_its_cells_were_made": "Learned potentials (NEPs) cooled 6 melts of about 100 atoms (starting temperature 2900 to 3600 K) at 7.8 to 100 K/ps, at the stated density. Of several coolings of each, the amorphous one of lowest energy was annealed by the learned potential PET-MAD. The amorphous ones were 5 from the NEP fitted to PBEsol. VASP, in r²SCAN+rVV10 without spin, then relaxed each glass's atoms at 0 K. Springs hindered gas molecules from forming while it was hot. The density is an input. So fast a quench leaves far more dangling bonds than a real film has, and the composition may really crystallise or unmix.", "remarks": ["Some of these results are doubtful; see the notes after them."], "cell": "Number 3 of 5. One cell's values scatter about the glass's.", "atoms_in_the_cell": {"C": 26, "Si": 74}, "structure": {"method": "A learned potential's quench, last relaxed in r²SCAN+rVV10 by our DFT code.", "cubic_cell_side_angstrom": 11.687, "positions_angstrom": {"C": [[1.31, 7.19, 8.64], [0.55, 9.9, 1.19], [7.05, 7.01, 11.2], [6.12, 9.57, 4.07], [10.76, 5.53, 10.05], [6.2, 7.09, 8.62], [1.32, 10.25, 7.81], [5.08, 0.35, 5.43], [3.8, 8.63, 7.87], [0.97, 6.91, 11.46], [10.85, 8.89, 10.22], [3.99, 11.56, 8.7], [6.38, 3.57, 8.48], [2.09, 4.45, 10.16], [11.37, 4.84, 1.45], [3.79, 5.33, 7.85], [5.16, 4.64, 10.61], [6.47, 10.13, 7.25], [5.23, 9.49, 10.71], [1.39, 7.2, 2.8], [3.73, 7.03, 10.44], [3.24, 8.51, 1.34], [2.21, 9.57, 10.4], [9.78, 7.38, 0.82], [5.08, 6.87, 3.27], [3.02, 5.46, 1.34]], "Si": [[8.61, 1.25, 8.13], [9.35, 5.12, 6.54], [0.86, 9.02, 9.27], [2.17, 0.17, 8.42], [3.8, 4.02, 2.28], [4.96, 11.53, 1.9], [10.73, 4.23, 11.45], [10.83, 7.16, 11.03], [8.08, 5.08, 3.29], [10.68, 9.36, 0.45], [6.44, 10.98, 10.57], [0.9, 5.87, 9.88], [2.38, 9.15, 6.65], [1.5, 10.82, 11.61], [3.51, 5.33, 11.17], [11.41, 7.28, 3.66], [1.18, 5.99, 1.34], [7.9, 7.04, 9.44], [6.55, 5.26, 0.06], [1.7, 2.27, 5.27], [2.47, 8.04, 11.39], [8.84, 0.76, 4.99], [0.7, 0.87, 10.15], [2.24, 2.5, 1.33], [10.36, 1.44, 2.04], [10.09, 6.06, 2.15], [8.37, 3.68, 11.63], [8.17, 2.01, 1.52], [4.99, 3.02, 9.67], [11.39, 5.85, 5.52], [9.36, 8.93, 9.02], [6.19, 8.33, 2.64], [10.67, 11.54, 3.66], [3.34, 6.99, 2.42], [7.17, 10.16, 5.44], [0.97, 0.06, 4.83], [8.84, 8.57, 5.25], [7.15, 11.68, 1.04], [5.88, 5.31, 2.37], [4.67, 0.8, 10.23], [4.81, 9.4, 0.95], [7.61, 2.58, 3.75], [5.53, 5.28, 8.73], [7.85, 6.4, 5.24], [4.16, 5.26, 6.05], [9.3, 5.2, 8.9], [3.17, 7.03, 8.62], [9.57, 2.98, 5.41], [8.69, 9.98, 1.43], [6.53, 2.17, 7.24], [1.48, 2.22, 7.53], [2.95, 3.78, 8.64], [8.05, 3.23, 9.36], [11.02, 1.15, 8.17], [10.42, 8.84, 6.9], [5.56, 2.09, 5.11], [11.68, 3.68, 4.6], [1.11, 3.04, 11.0], [11.58, 10.95, 6.83], [5.3, 0.0, 7.23], [4.74, 10.81, 4.1], [3.63, 3.48, 4.61], [5.51, 6.96, 5.2], [10.02, 9.29, 3.38], [3.26, 0.58, 0.51], [7.77, 10.68, 8.63], [7.94, 7.85, 0.95], [5.56, 8.35, 7.3], [1.69, 9.02, 2.31], [0.72, 7.42, 6.88], [3.8, 9.82, 9.43], [5.51, 7.69, 10.35], [2.51, 10.04, 4.39], [0.16, 3.25, 2.34]]}}, "density": {"method": "It's an input.", "g_per_cm3": 2.49}, "pressure": {"method": "The static pressure at that density, in r²SCAN+rVV10 by our DFT code.", "known_error": "It was within 1.5 GPa of VASP's in 19 films. It depends on the quench, and isn't a prediction of a deposited film's stress.", "gpa": -2.4}, "thermal_conductivity": {"method": "Calculated by the harmonic theory of Allen and Feldman, in r²SCAN+rVV10 without spin, by our plane-wave PAW DFT code. That relaxed the cell's atoms again at its volume, to 0.003 eV/Å, and found its force constants by perturbation theory, at 500 eV and the k-point (¼, ¼, ¼). They were interpolated to 4×4×4 wavevectors. The long-ranged forces of the Born charges are left out in this cell, where the filled and empty levels at that k-point, which may be a defect's, lie within 0.5 eV, and the levels there are smeared by 0.05 eV. A mode's diffusivity sums its couplings to the others by the heat flux, and we gave that sum's delta function a Gaussian's standard deviation of 1.3 meV, which is four spacings of the lower half of the modes. The modes have Bose–Einstein statistics, and the structure is frozen at every temperature. Anharmonicity, the long free paths of sound waves, any electrons' heat and a film's interfaces are left out.", "known_error": "It failed its check, and can read far too low. For 17 films of silicon nitride, silicon and carbon at room temperature, it gave a median 0.7 of the measured value, and 0.4 to 1.0 for eight in ten. It told them apart no better than one constant does. Hydrogenated silicon came out at a third of the measured value, and a bulk diamond-like carbon at under a tenth. Three carbon films read 0.8 to 1.5 at room temperature, and 0.4 to 0.9 at 100 K.", "cautions": ["Some of these results are doubtful; see the notes after them."], "at_300_k_w_per_m_k": 0.826, "along_x_y_and_z_at_300_k_w_per_m_k": [0.902, 0.826, 0.749], "by_temperature_w_per_m_k": {"100 K": 0.407, "150 K": 0.591, "200 K": 0.707, "250 K": 0.779, "300 K": 0.826, "400 K": 0.878, "500 K": 0.906, "600 K": 0.922}, "notes_on_the_results": {"cautions": ["In this cell, halving or doubling the Gaussian changes the value at 100 K by 13%."]}}, "notes_on_the_results": {"remarks": ["1 of the 6 melts ended with crystallites or stacked layers, and is left out."]}, "run_times": ["r²SCAN+rVV10 relaxation, perturbation theory and Allen–Feldman sums in our DFT code (100 atoms): 573 s on 16 vCPUs (AMD EPYC)."]}